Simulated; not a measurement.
{"formula": "LaRhP", "space_group": "P2_13", "property": "optical response and colour of a metal", "method": {"name": "r²SCAN", "program": "dft", "known_error": "In our tests on 21 metals, its reflectance near 633 nm missed the measured one by 4 percentage points in the median, but by 19 to 28 in copper, TiN and AuAl₂, and in an earlier test by 38 in VN."}, "notes": ["The spectrum is that of independent particles, without local fields or spin–orbit coupling. The free electrons' damping isn't calculated, but taken as 0.1 eV. The transitions between bands are smeared by 0.1 eV, and their lifetimes, which would smooth peaks and dips, are left out.", "A reflectance is a flat surface's at normal incidence, and the colour is that of its mirror reflection in daylight. They and ε are means over polarisations. The film is free-standing and has that mean ε, and the sunlight is AM1.5G. The sphere is far smaller than the wavelength, and a value for a range is a mean over photon energy.", "r²SCAN misplaces the f levels of La, so the transitions from or to them are unreliable.", "The lowest plasmon is taken as the first energy at which ε₁ rises through zero with an ε₂ under 2, or under 5 if that zero is sharp. The strongest peak of energy loss can lie far higher. Over 8 eV ε₁ often grazes zero, so the plasmon can be many eV wide, and another zero could have counted. Its energy hasn't been tested against measurement."], "caution": "The crystal's structure or ground state is in some doubt; see the notes after the results.", "structure": {"cell": {"a": 6.303}, "sites": [["La", "4a", 0.0972, 0.0972, 0.0972], ["Rh", "4a", 0.4168, 0.4168, 0.4168], ["P", "4a", 0.8236, 0.8236, 0.8236]], "relaxed_in": "r²SCAN", "starting_structure": "a calculated one from the Alexandria database"}, "values": {"unscreened_plasma_energy_of_free_electrons_eV": 1.62, "lowest_plasmon_eV": 14.42, "interband_onset_eV": null, "reflectance_percent": {"450 nm": 46, "550 nm": 54, "633 nm": 51, "650 nm": 51}, "permittivity_at_633_nm": {"ε1": 7.4, "ε2": 22}, "interband_ε2": {"0.5 eV": 41, "0.75 eV": 29, "1 eV": 20, "1.25 eV": 17, "1.5 eV": 25, "2 eV": 23, "3 eV": 12, "5 eV": 7.5}, "colour_CIELAB": {"L*": 78, "a*": -4, "b*": 7, "C*": 8}, "sunlight_absorbed_by_an_opaque_piece_percent": 50, "daylight_through_a_10_nm_film_percent": 22, "absorption_of_a_small_sphere_in_water_um2_per_um3": {"400 to 700 nm": 15, "700 to 1350 nm": 4.3}, "mean_interband_ε2_from_800_to_2500_nm": 25}, "ground_state": {"method": "r²SCAN", "program": "dft", "energy_above_hull_meV_per_atom": 8, "magnetic_order": "none"}, "notes_on_the_results": {"notes": ["The mean ε₁ first rises through zero at 0.20 eV, but with an ε₂ of 62 that is too damped to count as a plasmon. The lowest zero that is sharp, or has little loss, is the plasmon at 14.42 eV.", "Up to 8 eV, the mean ε₂ of the transitions between bands has a local peak of 25 at 1.6 eV. It is already over 1 at 0.3 eV, the lowest energy that is looked at, so no onset is given. A clear window, in which it stays under 1 just above the plasmon, is looked for only where the plasmon lies under 5 eV.", "The absorption of a small sphere of it in water has no strong, clear peak between 0.5 and 5 eV, but rises to 54 μm² per μm³ by 5 eV. The sphere's plasmon needs ε₁ near −3.5 and a small ε₂.", "The remaining notes are on the crystal's structure and ground state.", "The crystal lies 8 meV per atom above another structure of this formula, one from the Materials Project in space group I4_1md."]}, "run_times": {"this_property": ["r²SCAN single point with independent-particle optics (12 atoms, 250 k-points, 208 bands, k·p interpolation between the k-points): 89 s on 4 vCPUs (AMD EPYC)."]}}